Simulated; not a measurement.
{"formula": "Na2ZnGe2Se6", "space_group": "I4/mcm", "property": "the gap in a hybrid whose exact exchange follows the crystal's screening at every distance", "method": {"name": "a range-separated dielectric-dependent hybrid, starting from the crystal as relaxed in r²SCAN+rVV10", "program": "dft", "run_in": "DD-RSH-CAM with spin–orbit coupling", "in_general": "DD-RSH-CAM (Chen et al., 2018, Phys. Rev. Materials 2, 073803) has full exact exchange at short range, and at long range a share 1/ε∞, by r²SCAN. Elements beyond Ni bring spin–orbit coupling, except beside some lanthanides. Zero-point motion is omitted. On 37 semiconductors without O or Cu, at measured cells, its mean error was 0.16 eV, and plain HSE06's 0.22. Many oxides' gaps are 0.5 to 1 eV too wide. The DFT code gives the permittivity, the screening and the levels. Our own scripts fit the range, and find the band edges, taking levels between the k-mesh's points from a like hybrid of shorter range."}, "structure": {"cell": {"a": 7.745, "c": 18.72}, "sites": [["Na", "8f", 0, 0, 0.1163], ["Zn", "4b", 0, 0.5, 0.25], ["Ge", "8g", 0, 0.5, 0.0857], ["Se", "8h", 0.164, 0.664, 0], ["Se", "16l", 0.1691, 0.6691, 0.3379]], "relaxed_in": "r²SCAN+rVV10", "starting_structure": "a measured one from the Crystallography Open Database"}, "values": {"band_gap_by_DD-RSH-CAM_in_eV": 2.81, "excess_of_the_least_direct_gap_over_the_band_gap_by_DD-RSH-CAM_in_eV": 0.15, "electronic_permittivity_by_r²SCAN": 5.78, "inverse_range_of_the_screening_in_Å⁻¹": 1.15}, "notes_on_the_results": {"notes": ["The DFT code calculated the crystal as relaxed in r²SCAN+rVV10, with no atom moved, and made its orbitals self-consistent in the dielectric-dependent hybrid DD-RSH-CAM. Here its share of exact exchange falls from 100% at short range to 17.3% at long range, and the rest is PBE's. The share is half way down when two electrons are 0.41 Å apart.", "The share at long range is the inverse of the electronic permittivity, which by perturbation theory in r²SCAN is 5.78, the mean of the principal values 5.15, 5.15 and 7.03.", "The inverse range, μ = 1.15 Å⁻¹, is fitted to the screening, as calculated at 1266 wavevectors in the random-phase approximation on r²SCAN's bands.", "Band gap in DD-RSH-CAM, with spin–orbit coupling: 2.81 eV, indirect, from a point near k = (0.22, 0.22, 0) to the zone-boundary point k = (0, 0, 1). The least direct gap is 2.96 eV, at the zone-boundary point k = (0, 0, 1). Without the coupling the band gap is 2.85 eV. The change that the coupling makes was found on a coarser k-mesh. Here k is in the reciprocal axes of the conventional cell."]}, "run_times": {"this_calculation": ["r²SCAN DFPT permittivity and Born charges with their ground state (22 atoms, 32 k-points, further k-points of its own for the field's response): 46 s on 16 vCPUs (AMD EPYC).", "RPA@r²SCAN dielectric matrix at one q-point with its ground state (22 atoms, 1 k-point, 2,342 empty bands, 100 eV screening cutoff): 75 s on 16 vCPUs (AMD EPYC).", "DD-RSH-CAM single point, 2 runs (22 atoms): 71 s (9 k-points) and 2.8 min (3×3×3 k-mesh) on 16 vCPUs (Intel Xeon).", "DD-RSH-CAM's screened stand-in single point with band energies, 2 runs (22 atoms, bands at 7 k-points): 5.5 min (9 k-points) and 8.4 min (3×3×3 k-mesh) on 16 vCPUs (Intel Xeon).", "r²SCAN+SOC single point with band energies (22 atoms, 16 k-points, with a search for the band edges over many further k-points): 46 s on 16 vCPUs (AMD EPYC).", "DD-RSH-CAM+SOC single point (22 atoms, 9 k-points): 3.6 min on 32 vCPUs (AMD EPYC).", "DD-RSH-CAM's screened stand-in+SOC single point with band energies (22 atoms, 9 k-points, bands at 3 k-points): 7.5 min on 32 vCPUs (AMD EPYC).", "Together these used 11 vCPU-hours."]}}